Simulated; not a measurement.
{"defect": "F in place of N", "passivant": "H", "place": "1.2 Å into the GaN from interface 1, the Ga face, (0001), of GaN under Si₃N₄", "stack": "Si₃N₄ on the polar faces of GaN", "series": ["H beside F on the N site of GaN in a stack of Si₃N₄ on the polar faces of GaN, by its depth at interface 1, the Ga face, (0001), of GaN under Si₃N₄"], "model": "The clean cell has 292 atoms and is 11.5 × 11.5 Å in the plane. It repeats 12 Å of GaN and 11 Å of amorphous Si₃N₄, with no vacuum. In the plane the GaN has r²SCAN's lattice constant (a = 3.184 Å). The film is one small network of about 3.0 g/cm³, which stands in for the glass. 10% of its atoms are H, which its band edges and permittivity leave out. Interface 1 has 13 Ga–N bonds to the film. Interface 2 has seven N–Si bonds to the film, with three threefold N atoms left unbonded to it. Both faces' bonding was chosen by counting electrons, to fill every bond and to offset the crystal's polarisation. In r²SCAN the highest filled level, which lies mostly on N in the film, is 0.4 eV over the channel's valence edge. The cell has one twofold N atom, five fourfold N atoms and one fivefold Si atom. The cell is one of 48 networks that were annealed by switching bonds under a model of springs, with 21 H atoms on chosen sorts of site. The learned potential PET-MAD relaxed the lowest, and r²SCAN chose among eight for a low energy, a clean gap, a small field in the channel and a usual density. The cell was aged until 47 anneals and pushes with PET-MAD proposed nothing that r²SCAN put 0.01 eV lower. r²SCAN then relaxed its atoms and its period. A real interface has many local structures, and this is only one.", "method": "Plane-wave PAW DFT in our DFT code, with waves that fade out about a cutoff of 510 eV and end at 561, the one k-point (¼, ¼, ¼) and 0.01 eV of Gaussian smearing. The meta-GGA r²SCAN and the screened hybrid HSE06 each relaxed all the atoms, at a fixed lattice. The learned potential PET-MAD, which knows no charge, relaxed 52 starts of the bare defect and 82 with the passivant, and proposed their forms. Rough neutral single points, and then the relaxed states' orbitals, suggested which charges could be stable with the Fermi level between about 0.0 and 4.8 eV on HSE06's scale below. No charge past ±4 was tried, nor past ±2 in a cell that differs from the clean one only by an O atom or an added H. r²SCAN relaxed the likeliest forms, and any that were built by rule, with the charge +2, +1 or 0 when bare and +3, +2, +1, 0 or −1 with the passivant. In each charge that the bare defect or the passivated one held, it also relaxed any new form among the lowest two that another learned potential found from those forms and 32 or more distortions. For the bare and the passivated defect that search had two rounds, whose starts and forms are counted together, repeats included. The second had more and other distortions, and handed up to twice as many forms to r²SCAN. HSE06 relaxed the lowest of them, and further starts. Each charge's lowest state was then solved again with a free spin and a search for lower electronic states. A charge counts only if it stays at the defect, and its periodic images are removed by this study's own solution of Komsa and Pasquarello's model for layered dielectrics. The single points are only of the charges that HSE06 holds. So small a cell can't show a shallow level. A layer's band edges are calculated apart, in the same functional on a k-mesh, and lined up by the potential at its inner atoms. They are the bulk material's, and lack a thin layer's confinement, though a monolayer's are those of the lone sheet. A crystal's have r²SCAN's shift from spin–orbit coupling, which nothing else has, and a glass's lie in the tails of its bands. No energy has vibrations or temperature.", "known_errors": "Against 10 measured activation energies of H₂'s reaction with dangling bonds and of the H's loss, with zero-point terms, HSE06 was 0.35 eV off on average (16% of their size). That missed our marks, but beat predicting no change between like cases. The others' mean misses were: HISS 0.36 eV (17%), r²SCAN 0.39 eV (18%). At the Si and Ge of a channel, its barriers counted from H₂ in the gas were on average 0.33 eV too low (21%), and its energies to free an H atom 0.48 eV too high (18%). Some of the measured barriers count from H₂ dissolved in the oxide, which could move that first error by 0.1 eV (6%) either way. Those are all in Si, SiGe, SiC or SiO₂, and no other material's, passivant's or step's energy was checked. r²SCAN's anharmonic X–H stretches were on average 2.6% from 12 measured ones, some of them on free surfaces. That failed our check, as it did no better between like cases than predicting no change. Against 10 measured levels of dangling bonds at Si and SiC under SiO₂, HSE06 was 0.58 eV off on average (28% of the gap). That failed our check, as it did no better between like cases than predicting no change. On Si its +1/0 levels were on average 0.31 eV too low (28%), and its 0/−1 levels 0.13 eV too high (12%). On SiC those of a C adatom over a second-layer C, which may not be the measured centre, were 2.01 eV too high (62%). On the hollow site, which was tried afterwards, its +1/0 level was 0.43 eV too low (13%), and its 0/−1 level 0.92 eV too high (28%). Against 46 measured levels of main-group defects in bulk crystals, placed in the middle of such stacks' channels, HSE06 gave a value for 43, and was 0.13 eV off on average (7% of the gap). That missed our marks, but beat predicting no change between like cases. Against 24 measured levels of transition metals placed likewise, HSE06 was 0.18 eV off on average (13% of the gap). That passed our check. Against 9 measured levels in insulators, which are less surely assigned, HSE06 gave a value for 7, and was 0.54 eV off on average (8% of the insulator's calculated gap), mostly too low. That missed our marks, but beat predicting no change between like cases. Against 36 measured valence offsets at insulators, HSE06 was 0.73 eV off on average (36% of their size), mostly too low. That missed our marks, but beat predicting no change between like cases. HSE06's isotropic hyperfine couplings were a median of 22% from 9 measured ones. That missed our marks, but beat predicting no change between like cases. This stack's HSE06 barrier for holes from amorphous Si₃N₄ into GaN, at its (0001) face, is 0.10 eV (23%) over the median of 4 laboratories' measurements, which span 1.6 eV. This stack's HSE06 barrier for holes from GaN into amorphous Si₃N₄, at its (000-1) face, is 0.51 eV (11% of the latter layer's calculated gap) under the median of 2 laboratories' measurements. At the nitride's K centre (a dangling bond on Si with three N behind it), HSE06 had the neutral's spin on that Si, as measured, at 6 of 6 sites, and the measured negative U at 2 of 6 sites (with no value at 1). The mean of its two levels was 1.22 eV too low (27% of the gap). This is no independent check. A 4×4 k-mesh moved r²SCAN's formation energies of seven defects by up to 0.03 eV (about 1%) in a stack on Si that is 12 Å wide, and a Si vacancy's by 0.18 eV (about 5%) in one of 11 Å. The search for forms had one round unless the method says two, and it can miss a lower one, above all in a glass. After one round, a harder search put some charge over 0.1 eV lower in r²SCAN in 18 of 70 random defects, by 0.55 eV on average (19% of those formation energies) and up to 1.3. After two, a third round did so in 8 of 50 others, by 0.47 eV on average (23% of those formation energies) and up to 1.0. A state with fewer than two unpaired electrons had our DFT code's light search for lower electronic states, and its standard one lowered none of 180 such states. In 139 defects, VASP's r²SCAN levels on the same structures differed by 0.02 eV on average (0.8% of the first layer's HSE06 gap). In 73 cases drawn at random, a wider search from another seed found a passivated form over 0.1 eV lower in r²SCAN for 21, by up to 3.44 eV (74% of its binding energy). In 69 cases, VASP's r²SCAN binding energy on the same structures differed by 0.03 eV on average (0.5%).", "notes": ["The lone interstitial: In HSE06's charge +1 it brings the new bonds N5–Ga50 and N65–H293.", "In HSE06 the valence band of amorphous Si₃N₄ reaches into the gap of GaN, to 0.54 eV, so a level or a Fermi level under that lies in that band.", "With the passivant: In HSE06 these atoms have left their sites in the clean stack, by up to 1.6 Å: in charge 0 and −1, Ga146. The energies and levels of such a charge include that rearrangement.", "With the passivant: In HSE06's charge 0 and −1 the defect's rebonding has left Si201 short of a bond, about 6 Å away and 2.1 Å into the amorphous Si₃N₄ from interface 1, the Ga face, (0001), of GaN under Si₃N₄. In charge 0 an unpaired electron is centred there. A carrier on such an atom counts as staying at the defect, but the place given and the model of the images don't follow it there. ", "With the passivant: In charge +3 it lies 0.1 Å into the amorphous Si₃N₄ from interface 1, the Ga face, (0001), of GaN under Si₃N₄.", "With the passivant: In charge +2 it lies 0.0 Å into the GaN from interface 1, the Ga face, (0001), of GaN under Si₃N₄.", "With the passivant: At a level outside the gap of GaN, one of the two charges would in time give its carrier to those bands. It stays at the defect here, since this thin cell's gap is wider or its own atoms hold it."], "conventions": "Edges, levels and orbitals count from each functional's own valence edge of GaN, where that layer comes nearest to the bare defect, though a lone interstitial inside that layer counts from the edge at its own place. A built-in field makes that edge vary with depth, which moves any energy that changes the charge. A binding energy is what it takes to remove the passivant, and a reaction energy is negative where passivation gives energy off. An energy at an edge or at mid-gap has the Fermi level there in GaN, and each defect in its lowest held charge. Atoms keep their numbers in the clean stack, added ones follow those, and z runs across the layers. Each near atom is at its periodic image nearest the defect, so a bond may cross the cell's edge. An IAO charge is an atom's charge in our DFT code's intrinsic atomic orbitals.", "band_edges_eV": {"HSE06": {"GaN": {"valence": 0.0, "conduction": 3.21}, "amorphous Si₃N₄": {"valence": 0.54, "conduction": 4.98}}, "HISS": {"GaN": {"valence": 0.0, "conduction": 4.06}, "amorphous Si₃N₄": {"valence": 0.44, "conduction": 5.71}}, "TASK": {"GaN": {"valence": 0.0, "conduction": 3.11}, "amorphous Si₃N₄": {"valence": 0.62, "conduction": 5.13}}, "r²SCAN": {"GaN": {"valence": 0.0, "conduction": 2.36}, "amorphous Si₃N₄": {"valence": 0.6, "conduction": 4.15}}, "G₀W₀ from HSE06, in the bulk crystal, on HSE06's scale, with no like correction to the defect's levels": {"known_error": "G₀W₀'s edges aren't shown to be better than the hybrids'. It has no vertex terms or vibrations, its gap of Si is 1.41 eV, or 26% over the 1.12 measured at room temperature, and a start from r²SCAN made seven crystals' gaps 6 to 15% narrower.", "GaN": {"valence": -0.8, "conduction": 3.11}}}, "binding_energy_eV": {"against a free H atom": {"with both in charge +2": {"HSE06": 1.63, "HISS": 1.6, "r²SCAN": 1.7}, "with both in charge +1": {"HSE06": 2.7, "HISS": 2.84, "r²SCAN": 2.78}, "with both in charge 0": {"HSE06": 0.72, "HISS": 0.73, "r²SCAN": 0.79}, "at the valence edge": {"HSE06": 3.98, "HISS": 4.39, "r²SCAN": 3.45}, "at mid-gap": {"HSE06": 2.37, "HISS": 2.36, "r²SCAN": 2.27}, "at the conduction edge": {"HSE06": 1.8, "HISS": 1.55, "r²SCAN": 2.16}}, "against interstitial H, as found at one place 4.9 Å into the GaN": {"at the valence edge, where HSE06 gives that the charge +1": {"HSE06": 0.26, "r²SCAN": 0.32}, "at mid-gap, where HSE06 gives that the charge +1": {"HSE06": 0.26, "r²SCAN": 0.32}, "at the conduction edge, where HSE06 gives that the charge +1": {"HSE06": 1.3, "r²SCAN": 1.39}}}, "reaction_energy_at_mid-gap_eV": {"exchanging atoms with H₂ molecules": {"HSE06": -0.11, "HISS": -0.1, "r²SCAN": 0.06}}, "effect on the gap of GaN": {"bare, it has a deep level in the gap; with the passivant, it has a deep level in the gap": ["HSE06", "HISS", "TASK", "r²SCAN"]}, "lowest_held_charges_as_the_Fermi_level_rises_through_that_gap": {"bare": {"HSE06": ["+2", "0"], "HISS": ["+2", "0"], "TASK": ["+2", "0"], "r²SCAN": ["+2", "0"]}, "passivated": {"HSE06": ["+3", "+1"], "HISS": ["+3", "+1"], "TASK": ["+3", "+1"], "r²SCAN": ["+3", "+1"]}}, "charge_transition_levels_eV": {"bare": {"+2/+1, which are never the lowest together in HSE06": {"HSE06": 2.93, "HISS": 3.42, "TASK": 2.72, "r²SCAN": 2.33}, "+2/0": {"HSE06": 2.62, "HISS": 3.09, "TASK": 2.34, "r²SCAN": 2.03}, "+1/0, which are never the lowest together in HSE06": {"HSE06": 2.31, "HISS": 2.76, "TASK": 1.96, "r²SCAN": 1.74}}, "passivated": {"+3/+2, which are never the lowest together in HSE06": {"HSE06": 2.35, "HISS": 2.79, "TASK": 2.08, "r²SCAN": 1.75}, "+3/+1": {"HSE06": 2.1, "HISS": 2.49, "TASK": 1.66, "r²SCAN": 1.5}, "+2/+1, which are never the lowest together in HSE06": {"HSE06": 1.86, "HISS": 2.18, "TASK": 1.23, "r²SCAN": 1.25}, "+1/0, which are never the lowest together in HSE06": {"HSE06": 4.29, "HISS": 4.88, "TASK": 4.33, "r²SCAN": 3.73}, "+1/−1": {"HSE06": 3.71, "HISS": 4.26, "TASK": 3.66, "r²SCAN": 3.19}, "0/−1, which are never the lowest together in HSE06": {"HSE06": 3.12, "HISS": 3.64, "TASK": 3.0, "r²SCAN": 2.64}}}, "agreement_of_the_functionals": {"spread_of_the_binding_energy_at_mid-gap": "0.10 eV, or 4% of HSE06's binding energy", "all_give_the_reaction_with_the_elements_one_sign": false}, "bare_at_mid-gap_in_HSE06": [{"charge": "+2", "net_spin_moment_mu_B": 0, "atoms": [{"atom": "F293", "bonds_angstrom": {"Ga118": 2.162, "Ga147": 2.165, "Ga146": 2.185}, "bond_angles_degrees": [106.5, 111.1, 111.8], "iao_charge": -0.44}], "new_bonds_angstrom": {"Ga118–F293": 2.16, "Ga146–F293": 2.19, "Ga147–F293": 2.16}, "largest_move_of_a_host_atom_angstrom": {"within 5 Å": 0.32, "beyond": 0.07}, "included_correction_for_periodic_images_eV": 0.44}], "passivated_in_HSE06": [{"charge": "+3", "net_spin_moment_mu_B": 0, "atoms": [{"atom": "F293", "bonds_angstrom": {"Ga149": 2.129, "Ga147": 2.197}, "bond_angles_degrees": [113.0], "iao_charge": -0.44}, {"atom": "H294", "bonds_angstrom": {"N253": 1.026}, "iao_charge": 0.32}], "new_bonds_angstrom": {"Ga147–F293": 2.2, "Ga149–F293": 2.13, "N253–H294": 1.03}, "largest_move_of_a_host_atom_angstrom": {"within 5 Å": 0.32, "beyond": 0.1}, "included_correction_for_periodic_images_eV": 0.97, "near_atoms_angstrom": {"Ga146": [-0.24, -0.5, 0.44], "F293": [0.36, 1.51, -0.26], "N130": [1.16, -1.54, -0.3], "N128": [-1.92, -0.91, -0.25], "N243": [0.14, -0.09, 2.24], "N101": [-0.17, -0.34, -2.83], "Ga118": [0.29, 1.46, -2.55], "Ga115": [1.17, -1.6, -2.24], "Ga113": [-1.94, -0.88, -2.22], "Ga149": [2.3, 2.08, 0.4], "Ga148": [2.93, -1.05, 0.3], "Ga147": [-1.22, 2.87, 0.44], "Si198": [0.3, 1.5, 2.84], "Si208": [1.17, -1.33, 2.75], "Ga143": [-3.26, 0.36, 0.37], "N238": [-1.06, 2.34, 2.22], "Ga145": [0.74, -3.35, 0.34], "N131": [-2.8, 2.15, -0.28], "N253": [1.99, 1.96, 2.32], "H294": [2.18, 2.88, 2.71]}}, {"charge": "+2", "net_spin_moment_mu_B": 1, "atoms": [{"atom": "F293", "bonds_angstrom": {"Ga146": 1.98, "Ga118": 2.044, "Ga147": 2.065}, "bond_angles_degrees": [116.3, 118.5, 124.2], "iao_charge": -0.42}, {"atom": "H294", "bonds_angstrom": {"N253": 1.025}, "iao_charge": 0.31}, {"atom": "Ga149", "bonds_angstrom": {"N135": 1.918, "N123": 1.936, "N253": 2.014}, "bond_angles_degrees": [104.3, 108.4, 116.8], "iao_charge": 0.59, "iao_charge_in_the_clean_stack": 0.84}], "new_bonds_angstrom": {"Ga118–F293": 2.04, "Ga146–F293": 1.98, "Ga147–F293": 2.07, "N253–H294": 1.02}, "largest_move_of_a_host_atom_angstrom": {"within 5 Å": 0.28, "beyond": 0.06}, "hirshfeld_spins": {"Ga149": 0.39, "N135": 0.08, "F293": 0.08}, "hyperfine_couplings_MHz": [{"atom": "Ga149", "isotope": "Ga-69", "isotropic": 2354.4, "principal_values": [2252.2, 2254.4, 2556.7]}, {"atom": "F293", "isotope": "F-19", "isotropic": 1066.8, "principal_values": [970.9, 974.7, 1254.8]}, {"atom": "N135", "isotope": "N-14", "isotropic": 30.9, "principal_values": [26.5, 26.6, 39.6]}, {"atom": "N253", "isotope": "N-14", "isotropic": 26.9, "principal_values": [24.3, 24.5, 31.9]}], "localised_orbitals": [{"eV": 1.22, "spin": "up", "filling": 1.0, "share_on_the_near_atoms": 0.72, "largest_shares": {"Ga149": 0.36, "F293": 0.12, "N135": 0.09, "N123": 0.07}}, {"eV": 2.92, "spin": "down", "filling": 0.0, "share_on_the_near_atoms": 0.58, "largest_shares": {"Ga149": 0.24, "F293": 0.1, "N135": 0.07, "N123": 0.04}}], "included_correction_for_periodic_images_eV": 0.44}, {"charge": "+1", "net_spin_moment_mu_B": 0, "atoms": [{"atom": "F293", "bonds_angstrom": {"Ga146": 1.924, "Ga118": 1.967}, "bond_angles_degrees": [135.5], "iao_charge": -0.45}, {"atom": "H294", "bonds_angstrom": {"Ga149": 1.604, "Ga147": 1.813}, "bond_angles_degrees": [157.1], "iao_charge": -0.18}], "new_bonds_angstrom": {"Ga118–F293": 1.97, "Ga146–F293": 1.92, "Ga147–H294": 1.81, "Ga149–H294": 1.6}, "largest_move_of_a_host_atom_angstrom": {"within 5 Å": 0.32, "beyond": 0.05}, "included_correction_for_periodic_images_eV": 0.11}, {"charge": "0", "net_spin_moment_mu_B": 1, "atoms": [{"atom": "F293", "bonds_angstrom": {"Ga147": 1.946, "Ga146": 2.077}, "bond_angles_degrees": [117.3], "iao_charge": -0.5}, {"atom": "H294", "bonds_angstrom": {"N130": 1.016}, "iao_charge": 0.29}, {"atom": "Si201", "bonds_angstrom": {"N272": 1.766, "N241": 1.792, "N278": 1.855}, "bond_angles_degrees": [88.4, 106.6, 109.8], "iao_charge": 1.01, "iao_charge_in_the_clean_stack": 1.39}, {"atom": "N130", "bonds_angstrom": {"H294": 1.016, "Ga115": 1.934, "Ga148": 1.936, "Ga145": 1.946}, "bond_angles_degrees": [101.6, 106.0, 110.1, 112.2, 112.4, 113.7], "iao_charge": -0.83, "iao_charge_in_the_clean_stack": -0.87}, {"atom": "Ga146", "bonds_angstrom": {"N243": 1.82, "N128": 1.943, "N157": 2.016, "N290": 2.017, "F293": 2.077}, "iao_charge": 0.93, "iao_charge_in_the_clean_stack": 0.86}, {"atom": "N157", "bonds_angstrom": {"H158": 1.011, "Si214": 1.761, "Ga140": 1.971, "Ga146": 2.016}, "bond_angles_degrees": [86.6, 91.7, 115.5, 116.9, 118.6, 118.7], "iao_charge": -0.9, "iao_charge_in_the_clean_stack": -0.85}], "new_bonds_angstrom": {"Ga118–Ga149": 2.74, "N130–H294": 1.02, "Ga146–N157": 2.02, "Ga146–N290": 2.02, "Ga146–F293": 2.08, "Ga147–F293": 1.95}, "broken_bonds_angstrom": {"N130–Ga146": 3.29, "N157–Si201": 2.98}, "largest_move_of_a_host_atom_angstrom": {"within 5 Å": 1.61, "beyond": 0.38}, "hirshfeld_spins": {"Si201": 0.47}, "hyperfine_couplings_MHz": [{"atom": "Si201", "isotope": "Si-29", "isotropic": -1143.2, "principal_values": [-1258.3, -1086.2, -1085.1]}, {"atom": "Ga137", "isotope": "Ga-69", "isotropic": 308.3, "principal_values": [290.4, 290.7, 343.7]}, {"atom": "N278", "isotope": "N-14", "isotropic": 19.9, "principal_values": [16.6, 16.9, 26.3]}, {"atom": "N157", "isotope": "N-14", "isotropic": 16.7, "principal_values": [14.5, 14.7, 20.9]}], "localised_orbitals": [{"eV": 1.31, "spin": "up", "filling": 1.0, "share_on_the_near_atoms": 0.57, "largest_shares": {"Ga149": 0.21, "Ga118": 0.18, "F293": 0.09, "N104": 0.08}}, {"eV": 1.31, "spin": "down", "filling": 1.0, "share_on_the_near_atoms": 0.57, "largest_shares": {"Ga149": 0.21, "Ga118": 0.18, "F293": 0.09, "N104": 0.08}}, {"eV": 1.67, "spin": "up", "filling": 1.0, "share_on_the_near_atoms": 0.55, "largest_shares": {"Si201": 0.35, "H160": 0.1, "N278": 0.07, "N272": 0.05}}, {"eV": 3.81, "spin": "down", "filling": 0.0, "share_on_the_near_atoms": 0.5, "largest_shares": {"Si201": 0.34, "H160": 0.09, "N278": 0.05}}], "included_correction_for_periodic_images_eV": 0.0}, {"charge": "−1", "net_spin_moment_mu_B": 0, "atoms": [{"atom": "F293", "bonds_angstrom": {"Ga147": 1.939, "Ga146": 2.109}, "bond_angles_degrees": [115.8], "iao_charge": -0.5}, {"atom": "H294", "bonds_angstrom": {"N130": 1.016}, "iao_charge": 0.29}, {"atom": "N130", "bonds_angstrom": {"H294": 1.016, "Ga115": 1.929, "Ga148": 1.937, "Ga145": 1.952}, "bond_angles_degrees": [101.9, 106.2, 110.3, 111.9, 112.1, 113.6], "iao_charge": -0.83, "iao_charge_in_the_clean_stack": -0.87}, {"atom": "Ga146", "bonds_angstrom": {"N243": 1.817, "N128": 1.944, "N157": 1.959, "N290": 2.035, "F293": 2.109}, "iao_charge": 0.92, "iao_charge_in_the_clean_stack": 0.86}, {"atom": "N157", "bonds_angstrom": {"H158": 1.01, "Si214": 1.747, "Ga140": 1.959, "Ga146": 1.959}, "bond_angles_degrees": [89.5, 94.3, 110.7, 117.1, 118.1, 123.6], "iao_charge": -0.91, "iao_charge_in_the_clean_stack": -0.85}, {"atom": "Si201", "bonds_angstrom": {"N272": 1.824, "N241": 1.907, "N278": 1.971}, "bond_angles_degrees": [85.4, 99.4, 103.4], "iao_charge": 0.65, "iao_charge_in_the_clean_stack": 1.39}], "new_bonds_angstrom": {"Ga118–Ga149": 2.71, "N130–H294": 1.02, "Ga146–N157": 1.96, "Ga146–N290": 2.03, "Ga146–F293": 2.11, "Ga147–F293": 1.94}, "broken_bonds_angstrom": {"N130–Ga146": 3.3, "N157–Si201": 2.96}, "largest_move_of_a_host_atom_angstrom": {"within 5 Å": 1.61, "beyond": 0.65}, "localised_orbitals": [{"eV": 1.61, "spin": "both", "filling": 1.0, "share_on_the_near_atoms": 0.57, "largest_shares": {"Ga149": 0.21, "Ga118": 0.18, "F293": 0.09, "N104": 0.08}}], "included_correction_for_periodic_images_eV": 0.08}], "hydrogen's_vibrations_in_r²SCAN": {"charge": "+3", "stretches_with_only_that_bond's_atoms_moving_per_cm": [{"bond": "N253–H294", "length_angstrom": 1.029, "with_H": {"harmonic": 3310, "anharmonic_fundamental": 3139}, "with_D": {"harmonic": 2419, "anharmonic_fundamental": 2328}}], "harmonic_modes_of_its_H_with_all_other_atoms_held_per_cm": [1023, 1095, 3206], "their_zero_point_energy_eV": {"H": 0.33, "D": 0.233}}, "higher_forms_with_the_passivant": {"charge +3": {"HSE06": [{"eV_higher": 0.09, "net_spin_moment_mu_B": 0, "new_bonds_angstrom": {"Ga146–F293": 2.04, "Ga147–F293": 2.2, "N243–H294": 1.03}}], "r²SCAN": [{"eV_higher": 0.09, "net_spin_moment_mu_B": 0, "new_bonds_angstrom": {"Ga118–F293": 2.19, "Ga146–F293": 2.18, "Ga147–F293": 2.16, "N242–H294": 1.02}}, {"eV_higher": 0.72, "net_spin_moment_mu_B": 0, "new_bonds_angstrom": {"Ga146–F293": 2.18, "Ga147–F293": 2.03, "N238–H294": 1.02}}, {"eV_higher": 1.67, "net_spin_moment_mu_B": 0, "new_bonds_angstrom": {"Ga118–F293": 2.18, "N135–H294": 1.03, "Ga146–F293": 2.11, "Ga147–F293": 2.17}, "broken_bonds_angstrom": {"N135–Ga142": 3.04}}, {"eV_higher": 1.82, "net_spin_moment_mu_B": 0, "new_bonds_angstrom": {"Ga115–H294": 1.92, "Ga118–F293": 2.16, "N130–H294": 1.02, "Ga147–F293": 2.17}, "broken_bonds_angstrom": {"Ga115–N130": 2.65}}, {"eV_higher": 1.85, "net_spin_moment_mu_B": 0, "new_bonds_angstrom": {"N104–H294": 1.03, "Ga146–F293": 2.11, "Ga147–F293": 2.11}, "broken_bonds_angstrom": {"Ga89–N104": 2.53}}, {"eV_higher": 1.88, "net_spin_moment_mu_B": 0, "new_bonds_angstrom": {"Ga118–F293": 2.2, "N130–H294": 1.03, "Ga147–F293": 2.15}}, {"eV_higher": 1.97, "net_spin_moment_mu_B": 0, "new_bonds_angstrom": {"Ga118–F293": 2.19, "N123–H294": 1.03, "Ga146–F293": 2.17, "Ga147–F293": 2.14}, "broken_bonds_angstrom": {"N123–Ga141": 2.35}}]}, "charge +2": {"r²SCAN": [{"eV_higher": 0.95, "net_spin_moment_mu_B": 1, "new_bonds_angstrom": {"Ga118–F293": 2.1, "N135–H294": 1.02, "Ga142–Ga149": 2.66, "Ga146–F293": 2.05, "Ga147–F293": 2.13}, "broken_bonds_angstrom": {"N135–Ga142": 3.06}}, {"eV_higher": 1.56, "net_spin_moment_mu_B": 1, "new_bonds_angstrom": {"Ga118–F293": 2.03, "N123–H294": 1.02, "Ga146–F293": 1.98, "Ga147–Ga149": 2.85, "Ga147–F293": 2.2}, "broken_bonds_angstrom": {"N123–Ga149": 3.05}}]}, "charge +1": {"r²SCAN": [{"eV_higher": 0.07, "net_spin_moment_mu_B": 0, "new_bonds_angstrom": {"Ga118–Ga146": 2.55, "Ga147–F293": 1.93, "Ga149–F293": 1.9, "N243–H294": 1.03}}, {"eV_higher": 0.22, "net_spin_moment_mu_B": 0, "new_bonds_angstrom": {"Ga118–F293": 1.95, "Ga146–F293": 1.92, "Ga147–Ga149": 2.76, "Ga147–F293": 2.15, "N253–H294": 1.03}}, {"eV_higher": 0.33, "net_spin_moment_mu_B": 0, "new_bonds_angstrom": {"Ga118–Ga146": 2.59, "Ga147–F293": 1.92, "Ga149–F293": 1.86, "N253–H294": 1.03}}, {"eV_higher": 0.47, "net_spin_moment_mu_B": 0, "new_bonds_angstrom": {"Ga118–H294": 1.72, "Ga146–F293": 1.95, "Ga147–H294": 1.61, "Ga149–F293": 1.93}}, {"eV_higher": 0.68, "net_spin_moment_mu_B": 0, "new_bonds_angstrom": {"Ga118–F293": 2.08, "N135–H294": 1.01, "Ga142–Ga149": 2.37, "Ga146–F293": 2.02, "Ga147–F293": 2.15}, "broken_bonds_angstrom": {"N135–Ga142": 3.12}}, {"eV_higher": 1.09, "net_spin_moment_mu_B": 0, "new_bonds_angstrom": {"Ga118–Ga146": 2.64, "Ga147–F293": 1.9, "Ga149–F293": 1.88, "N238–H294": 1.02}}, {"eV_higher": 1.18, "net_spin_moment_mu_B": 0, "new_bonds_angstrom": {"Ga118–F293": 2.09, "N134–H294": 1.01, "Ga146–Ga147": 2.32, "Ga147–F293": 2.08, "Ga149–F293": 1.99}, "broken_bonds_angstrom": {"N134–Ga147": 3.01}}]}}, "run_times": ["r²SCAN relaxation in our DFT code, 29 runs (292 to 293 atoms): 60 to 903 s each on 16 vCPUs (AMD EPYC, Intel Xeon).", "search of the defect's forms with the learned potential PET-MAD, 6 runs (292 to 293 atoms): 260 to 725 s each on 16 vCPUs (AMD EPYC, Intel Xeon).", "r²SCAN single point with a search for lower states in our DFT code, 4 runs (292 to 293 atoms): 124 to 408 s each on 16 vCPUs (AMD EPYC, Intel Xeon).", "r²SCAN rough single points on the proposed forms in our DFT code, 18 runs (292 to 293 atoms): 112 to 355 s each on 16 vCPUs (AMD EPYC, AMD EPYC 9755, AMD EPYC 9R45, Intel Xeon, Intel Xeon 6975P-C).", "relaxations with a learned potential, and not DFT, 19 runs (292 to 293 atoms): 7 to 20 s each on one shared H100.", "r²SCAN relaxation in our DFT code, 53 runs (292 to 293 atoms): 12 to 40 s each on one H100.", "r²SCAN single point with a search for lower states in our DFT code, 10 runs (292 to 293 atoms): 12 to 18 s each on one H100.", "HSE06 relaxation in our DFT code, 3 runs (292 atoms): 503 to 750 s each on 16 vCPUs (AMD EPYC, Intel Xeon).", "HSE06 single point with a search for lower states in our DFT code (292 atoms): 599 s on 32 vCPUs (AMD EPYC).", "HSE06 relaxation in our DFT code (292 atoms): 768 s on 32 vCPUs (AMD EPYC 9755).", "HSE06 single point with a search for lower states in our DFT code, 11 runs (292 to 293 atoms): 38 to 62 s each on one H100.", "HISS single point with a search for lower states in our DFT code, 8 runs (292 to 293 atoms): 52 to 98 s each on one H100.", "HISS single point with a search for lower states in our DFT code (292 atoms): 620 s on 32 vCPUs (AMD EPYC).", "TASK single point with a search for lower states in our DFT code, 8 runs (292 to 293 atoms): 13 to 20 s each on one H100.", "TASK single point with a search for lower states in our DFT code (292 atoms): 135 s on 16 vCPUs (AMD EPYC).", "HSE06 relaxation in our DFT code, 10 runs (293 atoms): 16 to 30 s each on one H100.", "r²SCAN displacements of hydrogen in our DFT code (293 atoms): 737 s on 16 vCPUs (Intel Xeon 6975P-C)."]}